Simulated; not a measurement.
{"series": "A molecule breaks one of a surface atom's bonds (the proton's relay: none; the surface: α-cristobalite SiO₂(101) with 4.9 single silanols per nm²; the site: 1; the bond: to *CH₂ (a back bond); the atom's end groups: (CH₃)₃; the atom's bonds to the solid: 1; the added atom: Si through CH₂)", "what_changes": "the etchant", "about": "These values are gathered from the members' own records, and the series may have further members that aren't given here. A pair of members is compared in the methods that have both. The methods disagree on it if two put it in opposite orders, each by more than any stated margin, and it's otherwise too close to tell if one is within that margin. Signs are counted likewise. A percentage is null where the mean size is within the margin. Agreement between methods doesn't show that they're right.", "quantities": [{"quantity": "the barrier from the lowest earlier minimum on the surface to the saddle, in eV", "methods_and_checks": ["Plane-wave PAW DFT on slabs in VASP 6.6.1, with no zero-point terms. A learned potential proposed the structures, r²SCAN+rVV10 converged them, and any other method is a single point on those. Where 17 saddles from the same search were set against experiments, mostly for small molecules on silicon and metals, r²SCAN+rVV10's energy from the gas was off by 0.38 eV on average (70% of their mean size), and too low in 16. Against seven measured activation energies of eliminations from silanes, halodisilanes and germanes in the gas, r²SCAN+rVV10 with zero-point terms was off by 0.18 eV on average (8%), and missed our mark on the changes between like reactions (0.28 eV off, or about 100% of their mean size). On those molecules ωB97M-V (7%) and CCSD(T) (5%) met our marks. The highest step of one atom's removal didn't predict the measured activation energies of eight whole etches of Si and SiO₂, and missed our mark. Three of those, all by halogens or their atoms, had a stage for which no path to a stable product was found, and the other five were off by 0.8 eV on average (about 80%). These checks, and any counts of repeated searches, are from calculations in our DFT code, another code. The quickest 26 of 28 steps that were searched afresh in both codes had the same sort of outcome, though in one a search found only a part of the path. Their r²SCAN+rVV10 barriers and other energies differed by a mean 0.018 eV (under 2%), and by at most 0.05 eV but for two reaction energies (0.13 and 0.28 eV), whose searches probably found different products. The other 2 weren't compared. RPBE has no dispersion term, so can put a state that dispersion binds, as it does a large adsorbed molecule, far too high. The methods' agreement is therefore also counted without it. A value “on a cluster” is a hybrid's on the slab, corrected to the named method on a cluster that is cut from it, and so isn't independent of that hybrid's."], "members": [{"member": "HCl", "r²SCAN+rVV10": 1.13, "HSE06-D3(BJ)": 1.23, "rev-vdW-DF2": 1.07, "RPBE": 1.3}, {"member": "HF", "r²SCAN+rVV10": 1.36, "CCSD(T) on a cluster": 1.67, "HSE06-D3(BJ)": 1.53, "rev-vdW-DF2": 1.3, "RPBE": 1.62, "ωB97M-V on a cluster": 1.48}, {"member": "H₂O", "r²SCAN+rVV10": 2.16, "HSE06-D3(BJ)": 2.34, "rev-vdW-DF2": 2.04, "RPBE": 2.37}], "agreement": {"margin": 0.03, "all methods but RPBE and CCSD(T) on a cluster and ωB97M-V on a cluster": {"on_each_member's_sign": {"agree": 3, "disagree": 0}, "on_each_pair's_order": {"agree": 3, "disagree": 0}}, "all methods": {"on_each_member's_sign": {"agree": 3, "disagree": 0}, "on_each_pair's_order": {"agree": 3, "disagree": 0}}, "HSE06-D3(BJ) against r²SCAN+rVV10": {"on_each_member's_sign": {"agree": 3, "disagree": 0}, "on_each_pair's_order": {"agree": 3, "disagree": 0}, "mean_difference": 0.15, "mean_absolute_difference_as_percent_of_the_mean_size": 9.7, "mean_absolute_difference_in_changes_between_members_as_percent_of_their_mean_size": 7.8}, "rev-vdW-DF2 against r²SCAN+rVV10": {"on_each_member's_sign": {"agree": 3, "disagree": 0}, "on_each_pair's_order": {"agree": 3, "disagree": 0}, "mean_difference": -0.08, "mean_absolute_difference_as_percent_of_the_mean_size": 5.2, "mean_absolute_difference_in_changes_between_members_as_percent_of_their_mean_size": 5.8}, "RPBE against r²SCAN+rVV10": {"on_each_member's_sign": {"agree": 3, "disagree": 0}, "on_each_pair's_order": {"agree": 3, "disagree": 0}, "mean_difference": 0.213, "mean_absolute_difference_as_percent_of_the_mean_size": 13.8, "mean_absolute_difference_in_changes_between_members_as_percent_of_their_mean_size": 8.7}}}, {"quantity": "the largest rise on the whole way from the reactants to the products, any desorption included, in eV", "methods_and_checks": ["Plane-wave PAW DFT on slabs in VASP 6.6.1, with no zero-point terms. A learned potential proposed the structures, r²SCAN+rVV10 converged them, and any other method is a single point on those. Where 17 saddles from the same search were set against experiments, mostly for small molecules on silicon and metals, r²SCAN+rVV10's energy from the gas was off by 0.38 eV on average (70% of their mean size), and too low in 16. Against seven measured activation energies of eliminations from silanes, halodisilanes and germanes in the gas, r²SCAN+rVV10 with zero-point terms was off by 0.18 eV on average (8%), and missed our mark on the changes between like reactions (0.28 eV off, or about 100% of their mean size). On those molecules ωB97M-V (7%) and CCSD(T) (5%) met our marks. The highest step of one atom's removal didn't predict the measured activation energies of eight whole etches of Si and SiO₂, and missed our mark. Three of those, all by halogens or their atoms, had a stage for which no path to a stable product was found, and the other five were off by 0.8 eV on average (about 80%). These checks, and any counts of repeated searches, are from calculations in our DFT code, another code. The quickest 26 of 28 steps that were searched afresh in both codes had the same sort of outcome, though in one a search found only a part of the path. Their r²SCAN+rVV10 barriers and other energies differed by a mean 0.018 eV (under 2%), and by at most 0.05 eV but for two reaction energies (0.13 and 0.28 eV), whose searches probably found different products. The other 2 weren't compared. RPBE has no dispersion term, so can put a state that dispersion binds, as it does a large adsorbed molecule, far too high. The methods' agreement is therefore also counted without it. A value “on a cluster” is a hybrid's on the slab, corrected to the named method on a cluster that is cut from it, and so isn't independent of that hybrid's."], "members": [{"member": "HCl", "r²SCAN+rVV10": 1.13, "HSE06-D3(BJ)": 1.23, "rev-vdW-DF2": 1.07, "RPBE": 1.3}, {"member": "HF", "r²SCAN+rVV10": 1.36, "CCSD(T) on a cluster": 1.67, "HSE06-D3(BJ)": 1.53, "rev-vdW-DF2": 1.3, "RPBE": 1.62, "ωB97M-V on a cluster": 1.48}, {"member": "H₂O", "r²SCAN+rVV10": 2.16, "HSE06-D3(BJ)": 2.34, "rev-vdW-DF2": 2.04, "RPBE": 2.37}], "agreement": {"margin": 0.03, "all methods but RPBE and CCSD(T) on a cluster and ωB97M-V on a cluster": {"on_each_member's_sign": {"agree": 3, "disagree": 0}, "on_each_pair's_order": {"agree": 3, "disagree": 0}}, "all methods": {"on_each_member's_sign": {"agree": 3, "disagree": 0}, "on_each_pair's_order": {"agree": 3, "disagree": 0}}, "HSE06-D3(BJ) against r²SCAN+rVV10": {"on_each_member's_sign": {"agree": 3, "disagree": 0}, "on_each_pair's_order": {"agree": 3, "disagree": 0}, "mean_difference": 0.15, "mean_absolute_difference_as_percent_of_the_mean_size": 9.7, "mean_absolute_difference_in_changes_between_members_as_percent_of_their_mean_size": 7.8}, "rev-vdW-DF2 against r²SCAN+rVV10": {"on_each_member's_sign": {"agree": 3, "disagree": 0}, "on_each_pair's_order": {"agree": 3, "disagree": 0}, "mean_difference": -0.08, "mean_absolute_difference_as_percent_of_the_mean_size": 5.2, "mean_absolute_difference_in_changes_between_members_as_percent_of_their_mean_size": 5.8}, "RPBE against r²SCAN+rVV10": {"on_each_member's_sign": {"agree": 3, "disagree": 0}, "on_each_pair's_order": {"agree": 3, "disagree": 0}, "mean_difference": 0.213, "mean_absolute_difference_as_percent_of_the_mean_size": 13.8, "mean_absolute_difference_in_changes_between_members_as_percent_of_their_mean_size": 8.7}}}, {"quantity": "the saddle's energy from the gas, in eV", "methods_and_checks": ["Plane-wave PAW DFT on slabs in VASP 6.6.1, with no zero-point terms. A learned potential proposed the structures, r²SCAN+rVV10 converged them, and any other method is a single point on those. Where 17 saddles from the same search were set against experiments, mostly for small molecules on silicon and metals, r²SCAN+rVV10's energy from the gas was off by 0.38 eV on average (70% of their mean size), and too low in 16. Against seven measured activation energies of eliminations from silanes, halodisilanes and germanes in the gas, r²SCAN+rVV10 with zero-point terms was off by 0.18 eV on average (8%), and missed our mark on the changes between like reactions (0.28 eV off, or about 100% of their mean size). On those molecules ωB97M-V (7%) and CCSD(T) (5%) met our marks. The highest step of one atom's removal didn't predict the measured activation energies of eight whole etches of Si and SiO₂, and missed our mark. Three of those, all by halogens or their atoms, had a stage for which no path to a stable product was found, and the other five were off by 0.8 eV on average (about 80%). These checks, and any counts of repeated searches, are from calculations in our DFT code, another code. The quickest 26 of 28 steps that were searched afresh in both codes had the same sort of outcome, though in one a search found only a part of the path. Their r²SCAN+rVV10 barriers and other energies differed by a mean 0.018 eV (under 2%), and by at most 0.05 eV but for two reaction energies (0.13 and 0.28 eV), whose searches probably found different products. The other 2 weren't compared. RPBE has no dispersion term, so can put a state that dispersion binds, as it does a large adsorbed molecule, far too high. The methods' agreement is therefore also counted without it. A value “on a cluster” is a hybrid's on the slab, corrected to the named method on a cluster that is cut from it, and so isn't independent of that hybrid's."], "members": [{"member": "HCl", "r²SCAN+rVV10": 0.61, "CCSD(T) on a cluster": 0.89, "HSE06-D3(BJ)": 0.72, "rev-vdW-DF2": 0.59, "RPBE": 1.14, "ωB97M-V on a cluster": 0.78}, {"member": "HF", "r²SCAN+rVV10": 0.69, "CCSD(T) on a cluster": 1.06, "HSE06-D3(BJ)": 0.91, "rev-vdW-DF2": 0.67, "RPBE": 1.18, "ωB97M-V on a cluster": 0.86}, {"member": "H₂O", "r²SCAN+rVV10": 1.38, "CCSD(T) on a cluster": 1.71, "HSE06-D3(BJ)": 1.59, "rev-vdW-DF2": 1.34, "RPBE": 1.97, "ωB97M-V on a cluster": 1.6}], "agreement": {"margin": 0.03, "all methods but CCSD(T) on a cluster and RPBE and ωB97M-V on a cluster": {"on_each_member's_sign": {"agree": 3, "disagree": 0}, "on_each_pair's_order": {"agree": 3, "disagree": 0}}, "all methods": {"on_each_member's_sign": {"agree": 3, "disagree": 0}, "on_each_pair's_order": {"agree": 3, "disagree": 0}}, "HSE06-D3(BJ) against r²SCAN+rVV10": {"on_each_member's_sign": {"agree": 3, "disagree": 0}, "on_each_pair's_order": {"agree": 3, "disagree": 0}, "mean_difference": 0.18, "mean_absolute_difference_as_percent_of_the_mean_size": 20.1, "mean_absolute_difference_in_changes_between_members_as_percent_of_their_mean_size": 14.3}, "rev-vdW-DF2 against r²SCAN+rVV10": {"on_each_member's_sign": {"agree": 3, "disagree": 0}, "on_each_pair's_order": {"agree": 3, "disagree": 0}, "mean_difference": -0.0267, "mean_absolute_difference_as_percent_of_the_mean_size": 3.0, "mean_absolute_difference_in_changes_between_members_as_percent_of_their_mean_size": 2.6}, "CCSD(T) on a cluster against r²SCAN+rVV10": {"on_each_member's_sign": {"agree": 3, "disagree": 0}, "on_each_pair's_order": {"agree": 3, "disagree": 0}, "mean_difference": 0.327, "mean_absolute_difference_as_percent_of_the_mean_size": 36.6, "mean_absolute_difference_in_changes_between_members_as_percent_of_their_mean_size": 11.7}, "RPBE against r²SCAN+rVV10": {"on_each_member's_sign": {"agree": 3, "disagree": 0}, "on_each_pair's_order": {"agree": 3, "disagree": 0}, "mean_difference": 0.537, "mean_absolute_difference_as_percent_of_the_mean_size": 60.1, "mean_absolute_difference_in_changes_between_members_as_percent_of_their_mean_size": 13.0}, "ωB97M-V on a cluster against r²SCAN+rVV10": {"on_each_member's_sign": {"agree": 3, "disagree": 0}, "on_each_pair's_order": {"agree": 3, "disagree": 0}, "mean_difference": 0.187, "mean_absolute_difference_as_percent_of_the_mean_size": 20.9, "mean_absolute_difference_in_changes_between_members_as_percent_of_their_mean_size": 6.5}}}, {"quantity": "the adsorption energy, in eV", "methods_and_checks": ["Plane-wave PAW DFT on slabs in VASP 6.6.1, with no zero-point terms. A learned potential proposed the structures, r²SCAN+rVV10 converged them, and any other method is a single point on those. Where 17 saddles from the same search were set against experiments, mostly for small molecules on silicon and metals, r²SCAN+rVV10's energy from the gas was off by 0.38 eV on average (70% of their mean size), and too low in 16. Against seven measured activation energies of eliminations from silanes, halodisilanes and germanes in the gas, r²SCAN+rVV10 with zero-point terms was off by 0.18 eV on average (8%), and missed our mark on the changes between like reactions (0.28 eV off, or about 100% of their mean size). On those molecules ωB97M-V (7%) and CCSD(T) (5%) met our marks. The highest step of one atom's removal didn't predict the measured activation energies of eight whole etches of Si and SiO₂, and missed our mark. Three of those, all by halogens or their atoms, had a stage for which no path to a stable product was found, and the other five were off by 0.8 eV on average (about 80%). These checks, and any counts of repeated searches, are from calculations in our DFT code, another code. The quickest 26 of 28 steps that were searched afresh in both codes had the same sort of outcome, though in one a search found only a part of the path. Their r²SCAN+rVV10 barriers and other energies differed by a mean 0.018 eV (under 2%), and by at most 0.05 eV but for two reaction energies (0.13 and 0.28 eV), whose searches probably found different products. The other 2 weren't compared. RPBE has no dispersion term, so can put a state that dispersion binds, as it does a large adsorbed molecule, far too high. The methods' agreement is therefore also counted without it. A value “on a cluster” is a hybrid's on the slab, corrected to the named method on a cluster that is cut from it, and so isn't independent of that hybrid's."], "members": [{"member": "HCl", "r²SCAN+rVV10": -0.52, "HSE06-D3(BJ)": -0.51, "rev-vdW-DF2": -0.49, "RPBE": -0.16}, {"member": "HF", "r²SCAN+rVV10": -0.67, "CCSD(T) on a cluster": -0.61, "HSE06-D3(BJ)": -0.62, "rev-vdW-DF2": -0.63, "RPBE": -0.44, "ωB97M-V on a cluster": -0.62}, {"member": "H₂O", "r²SCAN+rVV10": -0.78, "HSE06-D3(BJ)": -0.75, "rev-vdW-DF2": -0.7, "RPBE": -0.4}], "agreement": {"margin": 0.03, "all methods but RPBE and CCSD(T) on a cluster and ωB97M-V on a cluster": {"on_each_member's_sign": {"agree": 3, "disagree": 0}, "on_each_pair's_order": {"agree": 3, "disagree": 0}}, "all methods": {"on_each_member's_sign": {"agree": 3, "disagree": 0}, "on_each_pair's_order": {"agree": 2, "disagree": 1}}, "HSE06-D3(BJ) against r²SCAN+rVV10": {"on_each_member's_sign": {"agree": 3, "disagree": 0}, "on_each_pair's_order": {"agree": 3, "disagree": 0}, "mean_difference": 0.03, "mean_absolute_difference_as_percent_of_the_mean_size": 4.6, "mean_absolute_difference_in_changes_between_members_as_percent_of_their_mean_size": 15.4}, "rev-vdW-DF2 against r²SCAN+rVV10": {"on_each_member's_sign": {"agree": 3, "disagree": 0}, "on_each_pair's_order": {"agree": 3, "disagree": 0}, "mean_difference": 0.05, "mean_absolute_difference_as_percent_of_the_mean_size": 7.6, "mean_absolute_difference_in_changes_between_members_as_percent_of_their_mean_size": 19.2}, "RPBE against r²SCAN+rVV10": {"on_each_member's_sign": {"agree": 3, "disagree": 0}, "on_each_pair's_order": {"agree": 2, "disagree": 1}, "mean_difference": 0.323, "mean_absolute_difference_as_percent_of_the_mean_size": 49.2, "mean_absolute_difference_in_changes_between_members_as_percent_of_their_mean_size": 57.7}}}, {"quantity": "the reaction energy, in eV", "methods_and_checks": ["Plane-wave PAW DFT on slabs in VASP 6.6.1, with no zero-point terms. A learned potential proposed the structures, r²SCAN+rVV10 converged them, and any other method is a single point on those. Where 17 saddles from the same search were set against experiments, mostly for small molecules on silicon and metals, r²SCAN+rVV10's energy from the gas was off by 0.38 eV on average (70% of their mean size), and too low in 16. Against seven measured activation energies of eliminations from silanes, halodisilanes and germanes in the gas, r²SCAN+rVV10 with zero-point terms was off by 0.18 eV on average (8%), and missed our mark on the changes between like reactions (0.28 eV off, or about 100% of their mean size). On those molecules ωB97M-V (7%) and CCSD(T) (5%) met our marks. The highest step of one atom's removal didn't predict the measured activation energies of eight whole etches of Si and SiO₂, and missed our mark. Three of those, all by halogens or their atoms, had a stage for which no path to a stable product was found, and the other five were off by 0.8 eV on average (about 80%). These checks, and any counts of repeated searches, are from calculations in our DFT code, another code. The quickest 26 of 28 steps that were searched afresh in both codes had the same sort of outcome, though in one a search found only a part of the path. Their r²SCAN+rVV10 barriers and other energies differed by a mean 0.018 eV (under 2%), and by at most 0.05 eV but for two reaction energies (0.13 and 0.28 eV), whose searches probably found different products. The other 2 weren't compared. RPBE has no dispersion term, so can put a state that dispersion binds, as it does a large adsorbed molecule, far too high. The methods' agreement is therefore also counted without it. A value “on a cluster” is a hybrid's on the slab, corrected to the named method on a cluster that is cut from it, and so isn't independent of that hybrid's."], "members": [{"member": "HCl", "note": "It's to the lowest product found. The path's own is -0.91 eV in r²SCAN+rVV10.", "r²SCAN+rVV10": -0.97, "HSE06-D3(BJ)": -0.84, "rev-vdW-DF2": -0.91, "RPBE": -1.36}, {"member": "HF", "note": "It's to the lowest product found. The path's own is -1.29 eV in r²SCAN+rVV10.", "r²SCAN+rVV10": -1.37, "HSE06-D3(BJ)": -1.15, "rev-vdW-DF2": -1.26, "RPBE": -1.73}, {"member": "H₂O", "r²SCAN+rVV10": -0.8, "CCSD(T) on a cluster": -0.69, "HSE06-D3(BJ)": -0.61, "rev-vdW-DF2": -0.72, "RPBE": -1.14, "ωB97M-V on a cluster": -0.7}], "agreement": {"margin": 0.03, "all methods but RPBE and CCSD(T) on a cluster and ωB97M-V on a cluster": {"on_each_member's_sign": {"agree": 3, "disagree": 0}, "on_each_pair's_order": {"agree": 3, "disagree": 0}}, "all methods": {"on_each_member's_sign": {"agree": 3, "disagree": 0}, "on_each_pair's_order": {"agree": 3, "disagree": 0}}, "HSE06-D3(BJ) against r²SCAN+rVV10": {"on_each_member's_sign": {"agree": 3, "disagree": 0}, "on_each_pair's_order": {"agree": 3, "disagree": 0}, "mean_difference": 0.18, "mean_absolute_difference_as_percent_of_the_mean_size": 17.2, "mean_absolute_difference_in_changes_between_members_as_percent_of_their_mean_size": 15.8}, "rev-vdW-DF2 against r²SCAN+rVV10": {"on_each_member's_sign": {"agree": 3, "disagree": 0}, "on_each_pair's_order": {"agree": 3, "disagree": 0}, "mean_difference": 0.0833, "mean_absolute_difference_as_percent_of_the_mean_size": 8.0, "mean_absolute_difference_in_changes_between_members_as_percent_of_their_mean_size": 8.8}, "RPBE against r²SCAN+rVV10": {"on_each_member's_sign": {"agree": 3, "disagree": 0}, "on_each_pair's_order": {"agree": 3, "disagree": 0}, "mean_difference": -0.363, "mean_absolute_difference_as_percent_of_the_mean_size": 34.7, "mean_absolute_difference_in_changes_between_members_as_percent_of_their_mean_size": 8.8}}}]}